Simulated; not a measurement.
{"series": "The ions of ZrClₙ(OH), in the gas", "what_changes": "the number of Cl ligands, n", "about": "These values are gathered from the members' own records, and the series may have further members that aren't given here. A pair of members is compared in the methods that have both. The methods disagree on it if two put it in opposite orders, each by more than any stated margin, and it's otherwise too close to tell if one is within that margin. Signs are counted likewise. A percentage is null where the mean size is within the margin. Agreement between methods doesn't show that they're right.", "quantities": [{"quantity": "the vertical ionisation energy, in eV", "methods_and_checks": ["Single points in PySCF, in a triple-zeta basis with diffuse functions (quadruple zeta for CCSD(T)), on ωB97X-D3(BJ) structures, with a shared spin–orbit shift and, unless the value is vertical, zero-point energy. A member may never have been made. The check that follows covers only the members that are marked as within it. On 24 measured vertical ionisation energies of transition metals' compounds (d⁰ and d¹⁰ halides and oxides, metallocenes and two carbonyls), ωB97M-V is off by a mean of 0.22 eV (2.3%), which passes the limit of 5% that was set beforehand, as do its trends."], "members": [{"member": "Zr(OH)", "note": "In the reference determinant of B2GP-PLYP-D3(BJ), Zr(OH) is a mixture of spins (⟨S²⟩ is 0.98, against 0.75 for a pure doublet), which makes B2GP-PLYP-D3(BJ) less sure.", "ωB97M-V": 6.22, "PBE0-D3(BJ)": 6.01, "r²SCAN-D4": 6.02, "B2GP-PLYP-D3(BJ)": 6.14, "CCSD(T)": 6.37}, {"member": "ZrCl(OH)", "note": "The lowest state of ZrCl(OH)⁺ at the neutral's structure differs from the neutral's by more than one electron's orbital, so a spectrum's first strong band may be another's. The singlet of ZrCl(OH) lies too close to its triplet to be sure of its spin.", "ωB97M-V": 6.86, "PBE0-D3(BJ)": 7.01, "r²SCAN-D4": 7.05, "B2GP-PLYP-D3(BJ)": 6.96, "CCSD(T)": 7.03}, {"member": "ZrCl2(OH)", "ωB97M-V": 7.6, "PBE0-D3(BJ)": 7.61, "r²SCAN-D4": 7.56, "B2GP-PLYP-D3(BJ)": 7.58, "CCSD(T)": 7.62}], "agreement": {"margin": 0.05, "all methods": {"on_each_member's_sign": {"agree": 3, "disagree": 0}, "on_each_pair's_order": {"agree": 3, "disagree": 0}}, "PBE0-D3(BJ) against ωB97M-V": {"on_each_member's_sign": {"agree": 3, "disagree": 0}, "on_each_pair's_order": {"agree": 3, "disagree": 0}, "mean_difference": -0.0167, "mean_absolute_difference_as_percent_of_the_mean_size": 1.8, "mean_absolute_difference_in_changes_between_members_as_percent_of_their_mean_size": 26.1}, "r²SCAN-D4 against ωB97M-V": {"on_each_member's_sign": {"agree": 3, "disagree": 0}, "on_each_pair's_order": {"agree": 3, "disagree": 0}, "mean_difference": -0.0167, "mean_absolute_difference_as_percent_of_the_mean_size": 2.1, "mean_absolute_difference_in_changes_between_members_as_percent_of_their_mean_size": 28.3}, "B2GP-PLYP-D3(BJ) against ωB97M-V": {"on_each_member's_sign": {"agree": 3, "disagree": 0}, "on_each_pair's_order": {"agree": 3, "disagree": 0}, "mean_difference": 0.0, "mean_absolute_difference_as_percent_of_the_mean_size": 1.0, "mean_absolute_difference_in_changes_between_members_as_percent_of_their_mean_size": 13.0}, "CCSD(T) against ωB97M-V": {"on_each_member's_sign": {"agree": 3, "disagree": 0}, "on_each_pair's_order": {"agree": 3, "disagree": 0}, "mean_difference": 0.113, "mean_absolute_difference_as_percent_of_the_mean_size": 1.6, "mean_absolute_difference_in_changes_between_members_as_percent_of_their_mean_size": 10.9}}}, {"quantity": "the adiabatic ionisation energy, in eV", "methods_and_checks": ["Single points in PySCF, in a triple-zeta basis with diffuse functions (quadruple zeta for CCSD(T)), on ωB97X-D3(BJ) structures, with a shared spin–orbit shift and, unless the value is vertical, zero-point energy. A member may never have been made. Each ion has the lowest form that any start reached. Other isomers weren't searched for, and may lie lower. The check that follows covers only the members that are marked as within it. On 23 measured adiabatic ionisation energies of transition metals' compounds (small oxides, carbonyls, Cp compounds and three monofluorides), ωB97M-V is off by a mean of 0.22 eV (2.9%), which passes the limit of 5% that was set beforehand, as do its trends."], "members": [{"member": "Zr(OH)", "note": "In the reference determinant of B2GP-PLYP-D3(BJ), Zr(OH) is a mixture of spins (⟨S²⟩ is 0.98, against 0.75 for a pure doublet), which makes B2GP-PLYP-D3(BJ) less sure.", "ωB97M-V": 6.21, "PBE0-D3(BJ)": 5.99, "r²SCAN-D4": 6.0, "B2GP-PLYP-D3(BJ)": 6.13, "CCSD(T)": 6.35}, {"member": "ZrCl(OH)", "note": "The singlet of ZrCl(OH) lies too close to its triplet to be sure of its spin.", "ωB97M-V": 6.64, "PBE0-D3(BJ)": 6.69, "r²SCAN-D4": 6.67, "B2GP-PLYP-D3(BJ)": 6.69, "CCSD(T)": 6.72}, {"member": "ZrCl2(OH)", "ωB97M-V": 7.4, "PBE0-D3(BJ)": 7.35, "r²SCAN-D4": 7.32, "B2GP-PLYP-D3(BJ)": 7.38, "CCSD(T)": 7.43}], "agreement": {"margin": 0.05, "all methods": {"on_each_member's_sign": {"agree": 3, "disagree": 0}, "on_each_pair's_order": {"agree": 3, "disagree": 0}}, "PBE0-D3(BJ) against ωB97M-V": {"on_each_member's_sign": {"agree": 3, "disagree": 0}, "on_each_pair's_order": {"agree": 3, "disagree": 0}, "mean_difference": -0.0733, "mean_absolute_difference_as_percent_of_the_mean_size": 1.6, "mean_absolute_difference_in_changes_between_members_as_percent_of_their_mean_size": 22.7}, "r²SCAN-D4 against ωB97M-V": {"on_each_member's_sign": {"agree": 3, "disagree": 0}, "on_each_pair's_order": {"agree": 3, "disagree": 0}, "mean_difference": -0.0867, "mean_absolute_difference_as_percent_of_the_mean_size": 1.6, "mean_absolute_difference_in_changes_between_members_as_percent_of_their_mean_size": 20.2}, "B2GP-PLYP-D3(BJ) against ωB97M-V": {"on_each_member's_sign": {"agree": 3, "disagree": 0}, "on_each_pair's_order": {"agree": 3, "disagree": 0}, "mean_difference": -0.0167, "mean_absolute_difference_as_percent_of_the_mean_size": 0.7, "mean_absolute_difference_in_changes_between_members_as_percent_of_their_mean_size": 10.9}, "CCSD(T) against ωB97M-V": {"on_each_member's_sign": {"agree": 3, "disagree": 0}, "on_each_pair's_order": {"agree": 3, "disagree": 0}, "mean_difference": 0.0833, "mean_absolute_difference_as_percent_of_the_mean_size": 1.2, "mean_absolute_difference_in_changes_between_members_as_percent_of_their_mean_size": 9.2}}}, {"quantity": "the adiabatic electron affinity, in eV", "methods_and_checks": ["Single points in PySCF, in a triple-zeta basis with diffuse functions (quadruple zeta for CCSD(T)), on ωB97X-D3(BJ) structures, with a shared spin–orbit shift and, unless the value is vertical, zero-point energy. A member may never have been made. Each ion has the lowest form that any start reached. Other isomers weren't searched for, and may lie lower. The check that follows covers only the members that are marked as within it. On 36 measured adiabatic electron affinities of transition metals' compounds (mostly oxides and carbonyls, with only two halides), ωB97M-V is off by a mean of 0.20 eV (9.8%), which passes the limit of 12% that was set beforehand, as do its trends."], "members": [{"member": "Zr(OH)", "note": "In the reference determinant of B2GP-PLYP-D3(BJ), Zr(OH) is a mixture of spins (⟨S²⟩ is 0.98, against 0.75 for a pure doublet), which makes B2GP-PLYP-D3(BJ) less sure. In the reference determinant of B2GP-PLYP-D3(BJ), Zr(OH)⁻ is a mixture of spins (⟨S²⟩ is 2.21, against 2.00 for a pure triplet), which makes B2GP-PLYP-D3(BJ) less sure.", "ωB97M-V": 0.44, "PBE0-D3(BJ)": 0.64, "r²SCAN-D4": 0.61, "B2GP-PLYP-D3(BJ)": 0.37, "CCSD(T)": 0.43}, {"member": "ZrCl(OH)", "note": "The singlet of ZrCl(OH) lies too close to its triplet to be sure of its spin.", "ωB97M-V": 1.09, "PBE0-D3(BJ)": 0.84, "r²SCAN-D4": 0.85, "B2GP-PLYP-D3(BJ)": 1.03, "CCSD(T)": 1.15}, {"member": "ZrCl2(OH)", "ωB97M-V": 1.0, "PBE0-D3(BJ)": 0.87, "r²SCAN-D4": 0.82, "B2GP-PLYP-D3(BJ)": 0.98, "CCSD(T)": 1.09}], "agreement": {"margin": 0.05, "all methods": {"on_each_member's_sign": {"agree": 3, "disagree": 0}, "on_each_pair's_order": {"agree": 2, "disagree": 0, "too_close_to_tell": 1}}, "PBE0-D3(BJ) against ωB97M-V": {"on_each_member's_sign": {"agree": 3, "disagree": 0}, "on_each_pair's_order": {"agree": 2, "disagree": 0, "too_close_to_tell": 1}, "mean_difference": -0.06, "mean_absolute_difference_as_percent_of_the_mean_size": 22.9, "mean_absolute_difference_in_changes_between_members_as_percent_of_their_mean_size": 69.2}, "r²SCAN-D4 against ωB97M-V": {"on_each_member's_sign": {"agree": 3, "disagree": 0}, "on_each_pair's_order": {"agree": 2, "disagree": 0, "too_close_to_tell": 1}, "mean_difference": -0.0833, "mean_absolute_difference_as_percent_of_the_mean_size": 23.3, "mean_absolute_difference_in_changes_between_members_as_percent_of_their_mean_size": 63.1}, "B2GP-PLYP-D3(BJ) against ωB97M-V": {"on_each_member's_sign": {"agree": 3, "disagree": 0}, "on_each_pair's_order": {"agree": 2, "disagree": 0, "too_close_to_tell": 1}, "mean_difference": -0.05, "mean_absolute_difference_as_percent_of_the_mean_size": 5.9, "mean_absolute_difference_in_changes_between_members_as_percent_of_their_mean_size": 7.7}, "CCSD(T) against ωB97M-V": {"on_each_member's_sign": {"agree": 3, "disagree": 0}, "on_each_pair's_order": {"agree": 3, "disagree": 0}, "mean_difference": 0.0467, "mean_absolute_difference_as_percent_of_the_mean_size": 6.3, "mean_absolute_difference_in_changes_between_members_as_percent_of_their_mean_size": 15.4}}}, {"quantity": "the peak of the total cross section for ionisation by electrons, in Å²", "methods_and_checks": ["The binary-encounter-Bethe (BEB) model, on PySCF's Hartree–Fock orbitals with its threshold moved to DFT's ionisation energy, or on G₀W₀'s levels from ωB97X-D3(BJ). Both have core potentials beyond Ne. On 1 measured peak cross section of a transition metal's compound, BEB on Hartree–Fock's levels is off by 0.30 Å² (2.0%), but that is too few to judge."], "members": [{"member": "Zr(OH)", "note": "In the reference determinant of B2GP-PLYP-D3(BJ), Zr(OH) is a mixture of spins (⟨S²⟩ is 0.98, against 0.75 for a pure doublet), which makes B2GP-PLYP-D3(BJ) less sure.", "BEB on Hartree–Fock's levels": 7.91, "BEB on G₀W₀'s levels": 9.22}, {"member": "ZrCl(OH)", "note": "The singlet of ZrCl(OH) lies too close to its triplet to be sure of its spin.", "BEB on Hartree–Fock's levels": 9.97, "BEB on G₀W₀'s levels": 11.4}, {"member": "ZrCl2(OH)", "BEB on Hartree–Fock's levels": 12.1, "BEB on G₀W₀'s levels": 13.7}], "agreement": {"BEB on G₀W₀'s levels against BEB on Hartree–Fock's levels": {"on_each_member's_sign": {"agree": 3, "disagree": 0}, "on_each_pair's_order": {"agree": 3, "disagree": 0}, "mean_difference": 1.45, "mean_absolute_difference_as_percent_of_the_mean_size": 14.5, "mean_absolute_difference_in_changes_between_members_as_percent_of_their_mean_size": 6.9}}}, {"quantity": "the mean static electronic polarisability, in Å³", "methods_and_checks": ["ωB97M-V without its VV10 term, in PySCF, with all electrons in x2c-TZVPPall and diffuse functions. The polarisability is the electronic part alone, from the dipole in small static fields. The check that follows covers only the members that are marked as within it. On 16 measured polarisabilities (of hydrides, halides, three metallocenes and OsO4), ωB97M-V is off by a mean of 0.31 Å³ (3.6%), which passes the limit of 6% that was set beforehand, as do its trends."], "members": [{"member": "Zr(OH)", "note": "In the reference determinant of B2GP-PLYP-D3(BJ), Zr(OH) is a mixture of spins (⟨S²⟩ is 0.98, against 0.75 for a pure doublet), which makes B2GP-PLYP-D3(BJ) less sure.", "ωB97M-V": 17.5}, {"member": "ZrCl(OH)", "note": "The singlet of ZrCl(OH) lies too close to its triplet to be sure of its spin.", "ωB97M-V": 13.7}, {"member": "ZrCl2(OH)", "ωB97M-V": 11.5}]}]}